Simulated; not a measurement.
{"formula": "Ti5NbCo4", "space_group": "P4/mmm", "property": "plasma frequency and Fermi velocity", "method": {"name": "r²SCAN", "program": "The DFT code and BoltzTraP2 26.3.1", "known_error": "In our tests on 28 metals, its plasma frequencies missed the measured ones by 13% in the median and were mostly too high, most of all in the magnets Fe and FeSn, at 1.7 and 2.6 times the measured."}, "notes": ["BoltzTraP2 interpolated the bands from 952 irreducible k-points. The sums over the Fermi surface are at 300 K, without spin–orbit coupling. The plasma frequency is Drude's, unscreened. All electrons are taken to have one mean free path λ, which isn't calculated. Correlations that make electrons heavier are left out.", "These are the figures of the magnetic order that is given, and can change much with that order.", "The remaining notes are on the crystal's structure and ground state.", "r²SCAN puts the magnetic metals Cr, Fe and Co too low in energy beside many of their compounds, so one that has been made can seem unstable, most of all where that element is among its competing phases.", "r²SCAN can give a metal moments that are too large, or that the real one lacks, and can choose the wrong order."], "values": {"plasma_frequency_eV": 3.64, "rms_fermi_velocity_1e5_m_per_s": 3.39, "resistivity_times_mean_free_path_1e-16_ohm_m2": 13.6, "lowest_plasma_frequency_eV": 2.79, "highest_plasma_frequency_eV": 4.0, "resistivity_times_mean_free_path_along_best_axis_1e-16_ohm_m2": 11.4, "resistivity_times_mean_free_path_along_worst_axis_1e-16_ohm_m2": 21.7, "spin_polarisation_of_current_percent": 27}, "structure": {"cell": {"a": 2.984, "c": 15.948}, "sites": [["Ti", "1a", 0, 0, 0], ["Ti", "2g", 0, 0, 0.1874], ["Ti", "2g", 0, 0, 0.3752], ["Nb", "1d", 0.5, 0.5, 0.5], ["Co", "2h", 0.5, 0.5, 0.0936], ["Co", "2h", 0.5, 0.5, 0.2824]], "relaxed_in": "r²SCAN", "starting_structure": "a calculated one from the Alexandria database"}, "ground_state": {"method": "r²SCAN", "program": "dft", "energy_above_hull_meV_per_atom": 18, "magnetic_order": "ferromagnetic"}, "notes_on_the_results": {"notes": ["The plasma frequency is 4.00 eV in the ab plane and 2.79 along c, with a root mean square of 3.64.", "The resistivity times λ is 11.4 × 10⁻¹⁶ Ω m² in the ab plane and 21.7 along c, with a harmonic mean of 13.6.", "The mean plasma frequency is 2.90 eV for the majority spin and 2.21 eV for the minority spin, which add in squares. In these sums the two spins have 0.41 and 0.22 states per eV and atom, with root-mean-square velocities of 3.34 and 3.48 × 10⁵ m/s. With one relaxation time, the current's spin polarisation is 27%, in favour of the majority spin."]}, "run_times": {"this_property": ["r²SCAN single point with band energies, 8 runs (10 atoms, 676 k-points, spin-polarised): from 16 s (bands at 366 k-points) to 35 s (bands at 320 k-points) on 16 vCPUs (AMD EPYC), summing to 3.5 min.", "BoltzTraP2, band interpolation and Boltzmann transport, 4 runs (10 atoms, 17 bands): from 5 s (63 irreducible k-points) to 10 s (952 irreducible k-points) on 4 vCPUs (AMD EPYC), summing to 26 s.", "Together these used 58 vCPU-minutes."]}}